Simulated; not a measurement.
{"formula": "Ca5Al6O14", "space_group": "Cmc2_1", "property": "quasiparticle band gap", "method": {"name": "G₀W₀ from r²SCAN, without phonons or spin–orbit coupling", "program": "dft", "known_error": "In our tests on 11 crystals to which it gave over 7 eV, G₀W₀ from r²SCAN missed the measured band gap by 0.45 eV on average and by up to 0.9, and was too wide in all five oxides and too narrow in three of four fluorides."}, "notes": ["Excitons absorb light below this gap: by some tens of meV in a covalent semiconductor, by up to several tenths of an eV in an oxide, and by 1 to 4 eV where molecular ions or separate groups, such as NO₂⁻ or VO₄³⁻, hold them.", "The DFT code gives the quasiparticle levels, and our own scripts extrapolate them in plane waves and k-points and interpolate them onto a denser mesh of k-points.", "Coordinates of k are in the reciprocal axes of the conventional cell."], "caution": "Some of these results are doubtful; see the notes after them.", "structure": {"cell": {"a": 11.265, "b": 10.978, "c": 10.284}, "sites": [["Ca", "4a", 0, 0.0246, 0], ["Ca", "8b", 0.1417, 0.3182, 0.0423], ["Ca", "8b", 0.1586, 0.3936, 0.4917], ["Al", "4a", 0, 0.201, 0.3018], ["Al", "4a", 0, 0.4988, 0.7784], ["Al", "8b", 0.1434, 0.1459, 0.7325], ["Al", "8b", 0.2442, 0.0985, 0.2657], ["O", "4a", 0, 0.1272, 0.6737], ["O", "4a", 0, 0.1987, 0.1328], ["O", "4a", 0, 0.3544, 0.3527], ["O", "4a", 0, 0.4929, 0.1093], ["O", "8b", 0.1271, 0.4358, 0.8562], ["O", "8b", 0.1263, 0.1317, 0.3702], ["O", "8b", 0.1593, 0.1488, 0.9015], ["O", "8b", 0.2152, 0.2766, 0.6656], ["O", "8b", 0.2261, 0.0249, 0.6565]], "relaxed_in": "r²SCAN", "starting_structure": "a measured one from the Crystallography Open Database"}, "values": {"band_gap_eV": 7.2, "gap_type": "indirect, but nearly direct", "valence_top_at": "zone-boundary point k = (1, 0, 0)", "conduction_bottom_at": "Γ", "least_direct_gap_eV": 7.22, "least_direct_gap_at": "Γ", "numerical_error_eV": 0.09, "quasiparticle_weight_at_valence_top": 0.79, "quasiparticle_weight_at_conduction_bottom": 0.86, "gap_between_the_same_states_in_r²SCAN_eV": 4.99, "gap_between_the_same_states_with_bare_exchange_eV": 14.3}, "ground_state": {"method": "r²SCAN", "program": "dft", "energy_above_hull_meV_per_atom": 0, "band_gap_eV": 4.99, "magnetic_order": "none"}, "notes_on_the_results": {"notes": ["Other k-points, in another valley or along a flat band, lie so near an edge in energy that whether the gap is direct is too close to tell. Taken at face value, the valence band is 0.02 eV lower at Γ than at the zone-boundary point k = (1, 0, 0).", "In r²SCAN the valence-band top is at Γ, where G₀W₀'s band is too near its own top to tell which is higher.", "On 8 k-points, with the screening and the empty bands cut off at 100 eV, G₀W₀'s gap is an unconverged 6.67 eV. Extrapolating the mesh, from 4 and 8 points, changes that by 0.00 eV. Extrapolating the basis, by runs with harder PAW files and cutoffs of up to 260 eV on a coarser mesh, and by a remainder that is fitted to higher cutoffs in small cells, changes it by +0.53 eV. The numerical error is about ±0.09 eV, mostly from the basis."]}, "run_times": {"this_property": ["G₀W₀@r²SCAN quasiparticle energies with their ground state, 3 runs (50 atoms): from 36 s (4 k-points, 1,596 bands, 100 eV screening cutoff) to 2.1 min (8 k-points, 1,596 bands, 100 eV screening cutoff) on 16 vCPUs (AMD EPYC), summing to 3.6 min.", "G₀W₀@r²SCAN quasiparticle energies with their ground state, 2 runs (50 atoms, 1 k-point): 37 s (1,596 bands, 100 eV screening cutoff) and 69 s (1,753 bands, 105 eV screening cutoff) on 4 vCPUs (AMD EPYC).", "G₀W₀@r²SCAN quasiparticle energies with their ground state (50 atoms, 1 k-point, 6,253 bands, 260 eV screening cutoff): 2.1 min on 60 vCPUs (Intel Xeon).", "r²SCAN single point with band energies (50 atoms, 16 k-points, bands at 1 k-point): 30 s on 4 vCPUs (AMD EPYC).", "Together these used 3.2 vCPU-hours."]}}